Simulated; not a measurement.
{"formula": "LuGaF6", "space_group": "Fm-3m", "property": "relaxed structure and formation energy", "method": {"name": "r²SCAN", "program": "dft", "known_error": "On oxides and halides in our tests, it missed measured formation enthalpies by 0.07 eV per atom and volumes by 1% on average. Its competing phases and elements may have used any of our builds. Put on one zero, their energies agreed within 0.13 meV per atom in nine of ten, but about one magnetic run in fifty ended in another state."}, "notes": ["A learned potential took the relaxation's first steps, and DFT finished it. No distortion of lower symmetry was looked for, except any that an order of spins or orbitals brings, so the crystal may be unstable against one.", "The hull is built from a list of measured and predicted phases of these elements, in the same method. Most of those were relaxed by a learned potential and then loosely by DFT, which in a few left the potential's cell as it was.", "The formation energy is relative to hcp Lu (ferromagnetic in r²SCAN, unlike the real metal; the moments lower that metal by about 25 meV per Lu atom), α-Ga and F₂ molecules.", "Our list of phases has no other structure of this formula, so none was compared.", "The gap of a halide in r²SCAN is typically 25 to 35% too narrow, by our tests."], "structure": {"cell": {"a": 8.024}, "sites": [["Lu", "4a", 0, 0, 0], ["Ga", "4b", 0.5, 0.5, 0.5], ["F", "24e", 0.2651, 0, 0]], "relaxed_in": "r²SCAN", "before_relaxation": {"source": "a calculated one from the Alexandria database", "space_group": "Fm-3m", "cell": {"a": 8.062}, "sites": [["Lu", "4a", 0, 0, 0], ["Ga", "4b", 0.5, 0.5, 0.5], ["F", "24e", 0.2626, 0, 0]]}}, "values": {"formation_energy_eV_per_atom": -3.615, "energy_above_hull_meV_per_atom": 32, "cohesive_energy_eV_per_atom": 5.17, "band_gap_eV": 6.71, "gap_is_direct": false, "least_direct_gap_eV": 6.78, "density_g_per_cm3": 4.61, "volume_Å3_per_atom": 16.15, "magnetic_order": "none", "dimensions_of_bonding": 3, "is_polar": false, "nearest_neighbours_Å": {"Ga–F": 1.89, "Lu–F": 2.13}, "neighbours": {"Lu": "6 F at 2.13 Å [LuF₆ octahedron]", "Ga": "6 F at 1.89 Å [GaF₆ octahedron]", "F": "1 Ga at 1.89 Å and 1 Lu at 2.13 Å"}, "lowest_mixture_of_other_formulas": [{"formula": "GaF3", "space_group": "R-3c", "share_of_atoms": 0.5, "formation_energy_eV_per_atom": -2.903, "structure_is_from": "the Materials Project"}, {"formula": "LuF3", "space_group": "Pnma", "share_of_atoms": 0.5, "formation_energy_eV_per_atom": -4.392, "structure_is_by_analogy": true}], "energy_above_that_mixture_meV_per_atom": 32}, "notes_on_the_results": {"notes": ["Through its 6 F, Lu shares corners with 6 Ga. Through its 6 F, Ga shares corners with 6 Lu.", "The relaxed crystal is itself among the listed phases, one from Alexandria.", "No moments survive from a start with parallel spins.", "The band gap is indirect, from L to Γ. The least direct gap lies at Γ."]}, "run_times": {"relaxation_and_ground_state": ["The learned potential PET-MAD, first guess at the structure, which DFT may not use (8 atoms): 11 s on 4 vCPUs (AMD EPYC).", "r²SCAN single point, 2 runs (8 atoms): 9 s (7×7×7 k-mesh) and 10 s (4×4×4 k-mesh, spin-polarised) on 4 vCPUs (Intel Xeon).", "r²SCAN relaxation (8 atoms, 4×4×4 k-mesh, 5 steps): 13 s on 4 vCPUs (Intel Xeon).", "r²SCAN single point with band energies, 2 runs (8 atoms, 4×4×4 k-mesh): 9 s (bands at 33 k-points) and 9 s (bands at 17 k-points) on 4 vCPUs (Intel Xeon).", "Together these used 4.1 vCPU-minutes."]}}